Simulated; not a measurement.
{"property": "how strain changes a hop's barrier", "host": "wurtzite GaN", "formula": "GaN", "defect": "Sn on a site of Ga paired with a vacancy of Ga", "symbol": "Sn_Ga–v_Ga", "method": "Plane-wave PAW DFT, in a supercell of 156 sites with one k-point away from Γ, Gaussian smearing of 0.01 eV and no symmetry, at 0 K and without vibrations, dispersion or spin–orbit coupling. The starts are the lowest form and the highest saddle of the lowest path for long-range travel that a search with elastic bands had found in r²SCAN, without strain and with an older build. That path keeps the vacancy within 4.5 Å of the guest. r²SCAN relaxed the atoms to 0.005 eV/Å without strain, and to 0.01 at each strain of the series. The saddle, to twice those forces, came from a minimum-mode search that tested its curvature and order once but not its ends, and was mostly followed by relaxations across that mode and our own Newton steps along it. HSE06 and PBEsol each moved the atoms again, without strain. Each method has its own lattice and elastic constants, and its cutoff's middle is 570 eV in r²SCAN, 510 eV in HSE06 and 510 eV in PBEsol. Each relaxed cell was searched for lower electronic states. A strained one starts from the unstrained structure and magnetic order, so another form may come lower under strain. Dipoles come from the stress less the perfect supercell's, averaged over the defect's own symmetry. Charged formation energies have Kumagai and Oba's correction, with r²SCAN's static permittivity and its slope in the strain. Their dipoles take the band edge's own slope, in place of the program's estimated offset. A barrier is a plain difference of energies.", "known_error": "This kind missed its check against measurements. The main methods missed five measured migration volumes, all small, by 93% of their mean size on average. Only one was in a host with a gap, germanium, where r²SCAN has the right sign but over twice the size. No saddle's anisotropy was checked. A migration volume can depend on the supercell's size, mostly in oxides and Ge. In r²SCAN a larger supercell changed 13 of 77 migration volumes by over 10% and 0.5 Å³, with a median of 19% among those. Ten of them were among the 32 in oxides, and two among the five in Ge.", "definitions": "Strain and stress are positive in tension. The conventional cell's a lies along x and its b in the plane of x and y, and tensors are listed as xx, yy, zz, yz, xz and xy. The elastic dipole is minus the formation energy's slope in the strain, with the atoms' chemical potentials fixed. The relaxation volume is that energy's slope in the pressure, where 1 Å³ is 6.24 meV/GPa. It's the crystal's change of volume at a fixed number of sites. An atom's listed neighbours are only its nearest, and may leave out bonds that are over about a tenth longer. So these volumes and the series leave out the new site that a vacancy's atom may take elsewhere, which its formation volume and enthalpy would include. A charged defect's values depend on where its electrons go, and have the Fermi level tied to the valence band's top unless they name the conduction band. Where a strain splits either edge, dipoles and slopes take its mean. The barrier is the saddle's energy over the lowest form's, which needn't lie beside it, and leaves out the defect's formation. The migration dipole is the saddle's less the mean over the lowest form's orientations, and a positive migration volume means that pressure raises the barrier. Under biaxial strain the crystal is a film on the named plane with a free face, and under uniaxial stress a bar along the named direction with free sides, both by linear elasticity. Slopes are for the printed orientation under each equivalent plane or direction. The series takes at each sign the one that lowers the energy most, as if the defect could turn, and does so for the form and the saddle separately, so it gives the easiest copy of this hop, which needn't be enough for long-range travel. The barrier's slopes hold only while a strain splits the lowest form's orientations by less than kT.", "notes": ["Another form lay within 0.15 eV of the lowest, and could fall below it under strain.", "Another path's top lay within 0.15 eV of this saddle, and could come lower under strain.", "This charge needn't be the stable one at a given Fermi level.", "Without strain, one such path runs only within one plane, or any equivalent one, and the search found none as low that spreads further."], "host_crystal": {"space_group": "P6_3mc", "a_b_c_Å": {"r²SCAN": [3.184, 3.184, 5.184], "HSE06": [3.185, 3.185, 5.178], "PBEsol": [3.183, 3.183, 5.185]}, "volume_per_atom_Å3": {"r²SCAN": 11.38, "HSE06": 11.37, "PBEsol": 11.37}, "bulk_modulus_GPa": {"r²SCAN": 196, "HSE06": 199, "PBEsol": 189}, "elastic_constants_in_r²SCAN_GPa": {"C11": 362, "C12": 133, "C13": 94, "C33": 400, "C44": 98, "C66": 115}, "band_gap_eV": {"r²SCAN": 2.37, "HSE06": 3.22, "PBEsol": 1.89}, "gap_under_pressure_meV_per_GPa": {"r²SCAN": 35.7, "HSE06": 38.6, "PBEsol": 34.9}}, "lowest_form": {"charge": -2, "net_spin_μB": 0, "structure_in_r²SCAN": {"point_group_within_0.1_Å": "m", "in_words": "One Sn has 4 N at 1.97 to 2.08 Å, and lies on a site of Ga, which in the perfect crystal has 4 neighbours at a mean 1.95 Å. A site of Ga, which in the perfect crystal has 4 neighbours at a mean 1.95 Å, is empty, with 4 N at 2.09 to 2.15 Å from its middle.", "nearest_atoms_Å": ["Sn -0.77 0.44 -1.25", "N -0.98 0.56 0.70", "N 0.87 -0.50 -2.03", "N -2.47 -0.49 -2.02", "N -0.81 2.38 -2.01", "N 0.77 -2.45 0.55", "N 2.51 0.56 0.55", "N 0.77 -0.44 3.40"]}, "Bader_charges_and_volumes_in_r²SCAN": "Sn +2.04 e and 13.2 Å³; the perfect host's Ga +1.67 e and 9.2 Å³; the perfect host's N -1.67 e and 13.6 Å³", "elastic_dipole_eV": {"r²SCAN": [9.8, 9.9, 12.8, 0.8, -1.4, 0.1], "HSE06": [11.0, 11.1, 13.3, 0.8, -1.4, 0.1], "PBEsol": [8.9, 9.0, 12.2, 0.8, -1.3, 0.1]}, "relaxation_volume_Å3": {"r²SCAN": 8.8, "HSE06": 9.5, "PBEsol": 8.5}, "relaxation_volume_with_the_Fermi_level_at_the_conduction_band_Å3": {"r²SCAN": -2.6, "HSE06": -2.9, "PBEsol": -2.7}}, "saddle": {"charge": -2, "net_spin_μB": 0, "structure_in_r²SCAN": {"point_group_within_0.1_Å": "1", "in_words": "One Sn has 4 N at 1.99 to 2.08 Å, and lies on a site of Ga, which in the perfect crystal has 4 neighbours at a mean 1.95 Å. One Ga lies between the sites, with 2 N at 1.75 to 1.86 Å. A site of Ga, which in the perfect crystal has 4 neighbours at a mean 1.95 Å, is empty, with 4 N at 2.01 to 2.13 Å from its middle. A site of Ga, which in the perfect crystal has 4 neighbours at a mean 1.95 Å, is empty, with 4 N at 1.97 to 2.21 Å from its middle.", "nearest_atoms_Å": ["Sn -2.37 -0.67 1.06", "Ga 0.88 0.18 -0.63", "N 0.74 1.33 0.69", "N 0.77 -0.88 -2.15", "N 2.40 2.04 -2.13", "N -0.82 -1.65 0.29", "N -0.92 2.09 -2.16", "N 2.38 -1.53 0.29", "N -2.46 1.27 0.41", "N -2.45 -0.67 3.12", "N -4.11 -1.62 0.41", "N 0.72 -0.68 3.21"]}, "Bader_charges_and_volumes_in_r²SCAN": "Sn +2.04 e and 13.2 Å³; Ga +1.60 e and 10.9 Å³", "elastic_dipole_eV": {"r²SCAN": [13.3, 10.0, 13.5, 7.0, -1.0, 0.2], "HSE06": [14.7, 11.2, 14.0, 7.1, -1.0, 0.2], "PBEsol": [12.0, 8.8, 12.5, 6.8, -1.0, 0.1]}, "relaxation_volume_Å3": {"r²SCAN": 10.0, "HSE06": 10.7, "PBEsol": 9.4}, "relaxation_volume_with_the_Fermi_level_at_the_conduction_band_Å3": {"r²SCAN": -1.4, "HSE06": -1.7, "PBEsol": -1.8}}, "hop": {"largest_moves_between_its_ends": "Ga by (0.1, -1.8, 2.5) Å", "barrier_eV": {"r²SCAN": 2.41, "HSE06": 2.47, "PBEsol": 2.3}, "migration_dipole_eV": {"r²SCAN": [3.5, 0.2, 0.7, 7.0, -1.0, 0.2], "HSE06": [3.7, 0.2, 0.7, 7.1, -1.0, 0.2], "PBEsol": [3.0, -0.2, 0.3, 6.8, -1.0, 0.1]}, "migration_volume_Å3": {"r²SCAN": 1.2, "HSE06": 1.2, "PBEsol": 0.9}, "slopes_of_the_barrier": {"meV_per_%_of_biaxial_strain": {"(0 0 1)": {"r²SCAN": -34, "HSE06": -36, "PBEsol": -27}}, "meV_per_%_of_strain_under_uniaxial_stress": {"[1 0 0]": {"r²SCAN": -34, "HSE06": -36, "PBEsol": -30}, "[1 1 0]": {"r²SCAN": -3, "HSE06": -3, "PBEsol": 0}, "[0 1 0]": {"r²SCAN": 2, "HSE06": 2, "PBEsol": 3}}}, "classical_rates_with_an_assumed_prefactor_of_1e13_per_s": {"at_400_°C": {"log10_of_hops_per_s": {"r²SCAN": -5.1, "HSE06": -5.5, "PBEsol": -4.2}, "factor_at_1_GPa_of_pressure": {"r²SCAN": 0.88, "HSE06": 0.88, "PBEsol": 0.91}, "range_of_the_methods_in_decades": 1.2}, "at_1000_°C": {"log10_of_hops_per_s": {"r²SCAN": 3.5, "HSE06": 3.2, "PBEsol": 3.9}, "factor_at_1_GPa_of_pressure": {"r²SCAN": 0.93, "HSE06": 0.93, "PBEsol": 0.95}, "range_of_the_methods_in_decades": 0.7}}}, "agreement_of_the_methods": "Each of the defect's volumes and slopes has 3 methods. Of the 7 that aren't close to zero, they agree on every sign, and their range is a median 14% of the largest size.", "series_in_r²SCAN": {"hydrostatic_pressure": {"volume_change_%": [-1.5, 0.0, 1.5], "pressure_GPa": [3.05, 0.0, -2.84], "lowest_form": {"mean_distance_from_Sn_to_its_4_nearest_N_Å": [2.038, 2.045, 2.053], "mean_distance_from_an_empty_site_of_Ga_to_its_neighbours_Å": [2.093, 2.126, 2.16]}, "saddle": {"mean_distance_from_Sn_to_its_4_nearest_N_Å": [2.037, 2.044, 2.052], "mean_distance_from_an_empty_site_of_Ga_to_its_neighbours_less_any_that_has_left_its_site_Å": [2.042, 2.066, 2.09]}, "barrier_eV": [2.431, 2.411, 2.386]}, "biaxial_strain_on_(0 0 1)": {"strain_%": [-2.0, -1.0, 0.0, 1.0, 2.0], "stress_GPa": [-9.67, -4.67, 0.0, 4.32, 8.31], "volume_change_per_unit_strain": 1.53, "lowest_form": {"mean_distance_from_Sn_to_its_4_nearest_N_Å": [2.029, 2.037, 2.045, 2.054, 2.063], "mean_distance_from_an_empty_site_of_Ga_to_its_neighbours_Å": [2.048, 2.087, 2.126, 2.167, 2.209]}, "saddle": {"mean_distance_from_Sn_to_its_4_nearest_N_Å": [2.032, 2.038, 2.044, 2.051, 2.058], "mean_distance_from_an_empty_site_of_Ga_to_its_neighbours_less_any_that_has_left_its_site_Å": [2.014, 2.039, 2.066, 2.094, 2.123]}, "barrier_eV": [2.452, 2.438, 2.411, 2.369, 2.313]}, "uniaxial_stress_along_[1 0 0]_unless_another_is_named": {"strain_%": [-1.0, 0.0, 1.0], "stress_GPa": [-3.1, 0.0, 2.98], "volume_change_per_unit_strain": 0.52, "lowest_form": {"direction": ["[1 0 0]", null, "[1 1 0]"], "mean_distance_from_Sn_to_its_4_nearest_N_Å": [2.042, 2.045, 2.048], "mean_distance_from_an_empty_site_of_Ga_to_its_neighbours_Å": [2.113, 2.126, 2.14]}, "saddle": {"direction": ["[0 1 0]", null, "[1 0 0]"], "mean_distance_from_Sn_to_its_4_nearest_N_Å": [2.042, 2.044, 2.046], "mean_distance_from_an_empty_site_of_Ga_to_its_neighbours_less_any_that_has_left_its_site_Å": [2.057, 2.066, 2.075]}, "barrier_eV": [2.407, 2.411, 2.376]}}, "run_times": ["r²SCAN relaxation and search for lower states of the perfect supercell, in the DFT code (156 atoms): 181 s on 8 vCPUs (AMD EPYC).", "r²SCAN relaxation and search for lower states, in the DFT code (155 atoms): 133 s on 8 vCPUs (AMD EPYC).", "r²SCAN relaxations and searches for lower states under strain of the perfect supercell, in the DFT code, 5 runs (156 atoms): 207 to 513 s each on 8 vCPUs (AMD EPYC).", "r²SCAN relaxations and searches for lower states under strain, in the DFT code (155 atoms): 1,040 s on 8 vCPUs (AMD EPYC).", "r²SCAN saddle search and search for lower states, in the DFT code (155 atoms): 737 s on 8 vCPUs (AMD EPYC).", "r²SCAN saddle searches and searches for lower states under strain, in the DFT code (155 atoms): 1,666 s on 8 vCPUs (AMD EPYC).", "HSE06 relaxation and search for lower states of the perfect supercell, in the DFT code (156 atoms): 30 s on one H200.", "HSE06 relaxation and search for lower states, in the DFT code (155 atoms): 32 s on one H200.", "HSE06 saddle search and search for lower states, in the DFT code (155 atoms): 40 s on one H200.", "PBEsol relaxation and search for lower states of the perfect supercell, in the DFT code (156 atoms): 77 s on 8 vCPUs (AMD EPYC).", "PBEsol relaxation and search for lower states, in the DFT code (155 atoms): 123 s on 8 vCPUs (AMD EPYC).", "PBEsol saddle search and search for lower states, in the DFT code (155 atoms): 115 s on 8 vCPUs (AMD EPYC)."]}